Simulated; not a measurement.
{"formula": "AgPO3", "space_group": "P2_1/c", "property": "point defect", "of": {"defect": "Sr on Ag's site"}, "method": {"name": "HSE06 supercell at one k-point, with the atoms held where r²SCAN left them after a search in PBEsol, and corrected for its size", "program": "VASP 6.6.1, with our DFT code for the band gap and the permittivities, and pydefect 0.10.1 for the correction"}, "notes": ["Charges from +1 to −1 were calculated, in a supercell of 80 atoms whose images lie 10.4 Å apart. There, at one mean-value k-point, away from Γ, VASP relaxed eleven defect structures with PBEsol, and then, with r²SCAN, the best at each charge that the defect held. A relaxation stops, often at its first step in the second functional, once it is predicted to gain under 4 meV more in the first or 8 meV in the second, and that gain is counted. One that runs out of steps may have up to 50 meV left. The size correction (after Kumagai and Oba) uses a static permittivity of 7.1 to 10.5 by axis.", "This Sr has its usual valence at a charge of +1, so at −1 the last electrons may be trapped on the host's atoms beside it. Only the nearest neighbours are listed, so longer bonds may be left out.", "The remaining notes are on the crystal's structure and ground state.", "A crystal with this formula and space group has been made, but this one began from another, predicted structure, and needn't have the same arrangement of atoms.", "r²SCAN puts Cu's and Ag's filled d levels too high, so such a compound's gap is typically 0.8 to 1.5 eV too narrow, and can close."], "caution": "Some of these results are doubtful; see the notes after them.", "structure": {"cell": {"a": 5.825, "b": 4.278, "c": 11.272, "beta": 109.72}, "sites": [["Ag", "4e", 0.1685, 0.139, 0.4222], ["P", "4e", 0.3563, 0.6277, 0.6709], ["O", "4e", 0.1174, 0.4928, 0.6679], ["O", "4e", 0.4335, 0.6309, 0.2868], ["O", "4e", 0.3842, 0.7256, 0.0565]], "relaxed_in": "r²SCAN", "starting_structure": "a calculated one from the Alexandria database"}, "values": {"host_band_gap_eV": 3.82, "stable_charges": [1, -1], "transition_levels": [{"charges": "+1/-1", "above_valence_band_eV": 3.11, "below_conduction_band_eV": 0.71}]}, "ground_state": {"method": "r²SCAN", "program": "our DFT code", "energy_above_hull_meV_per_atom": 14, "magnetic_order": "none"}, "notes_on_the_results": {"notes": ["VASP then ran HSE06 on three of the defect's structures and on the perfect cell, with the atoms held. Those are the states that were stable in r²SCAN or might become so, and the hybrid hasn't tested any other charge. The valence-band top is the perfect cell's highest level, moved by r²SCAN's step from its k-point to the true top, and the gap of 3.8 eV is HSE06's by our DFT code.", "As the Fermi level rises through the gap, the defect's charge goes from +1 to −1. (+1/−1) lies 3.11 eV above the valence-band top and 0.71 eV below the conduction-band bottom. It takes more than one electron at once (negative U), and there the charge 0 lies 0.62 eV higher by a hydrogen-like estimate.", "Counting from the valence-band top, the study from r²SCAN's energies, in the same gap, has (+1/−1) at 2.95 eV.", "At a charge of +1, it has 5 O at 2.37 to 2.74 Å, where Ag had 3 O at 2.24 to 2.56 Å, and lies 0.5 Å off the site. At a charge of −1, it has 5 O at 2.40 to 2.60 Å, where Ag had 3 O at 2.24 to 2.56 Å, and lies 0.4 Å off the site, and one P atom has moved 1.0 Å off its site.", "At a charge of −1 the extra electrons spread widely from each of the search's usual starting structures that settled in PBEsol, whose conduction band lies too low. So four distorted starting structures were relaxed again at a k-point where that band lies 0.62 eV higher. The lowest structure that kept those electrons localised was relaxed in r²SCAN at the usual k-point, and kept them there too.", "HSE06 often makes so wide a gap too narrow, by a few tenths of an eV or, in the widest, by over 2 eV, so levels may lie further from one edge or both than is given, and one just inside the true gap may be missed.", "The remaining notes are on the crystal's structure and ground state.", "The crystal's relaxation moved far from the starting structure.", "The crystal lies 14 meV per atom above another structure of this formula, a measured one (COD 2229539) in space group P2_1/c too but with its atoms arranged differently."], "on_the_method": {"known_error": "Twenty donors' levels were 0.13 eV from measured ones on average, but the eight deeper than 0.1 eV were 0.3 off and the worst 1.2."}}, "run_times": {"this_property": ["Our DFT code, r²SCAN single point (20 atoms, 36 k-points): 13 s on 4 vCPUs (Intel Xeon).", "Our DFT code, r²SCAN single point (20 atoms, 150 k-points): 10 s on 16 vCPUs (Intel Xeon).", "Our DFT code, HSE06 single point (20 atoms, 40 k-points): 70 s on 16 vCPUs (Intel Xeon).", "Our DFT code, r²SCAN single point with band energies (20 atoms, 80 k-points, bands at 4 k-points): 25 s on 4 vCPUs (Intel Xeon).", "Our DFT code, r²SCAN DFPT Γ-point phonons, permittivity and Born charges with their ground state (20 atoms, 60 k-points, further k-points of its own for the field's response): 87 s on 16 vCPUs (Intel Xeon).", "pydefect, finite-size charge corrections, 13 runs: 1 to 5 s each on 4 vCPUs, summing to 23 s.", "Its runs, timed or not, include those on the perfect crystal, and the semilocal search for the defect's structures."]}}